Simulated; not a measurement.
{"formula": "Sm2Bi2Ti3O12", "space_group": "I4/mmm", "property": "band gap under pressure", "method": {"name": "r²SCAN, from cells of slightly less and more volume with the shape and atoms relaxed, at 0 K", "program": "our DFT code", "known_error": "In our tests of r²SCAN on nine mostly stiff crystals without moments, the gap's dE/d ln V was on average 1.0 eV from the measured one and its dE/dP 7 meV per GPa, though a soft crystal's error per GPa can be many times that; none of those tests used our PAW files with 4f in the core."}, "notes": ["The slopes leave out spin–orbit coupling, which can change them.", "The remaining notes are on the crystal's structure and ground state.", "Sm is calculated as trivalent, with its 4f electrons held in the core, so their moment and levels are left out. Its PAW file is pslibrary's, regenerated with an added f projector that was set by agreement with VASP.", "Sm's empty 4f level may really lie below the conduction band, and narrow the gap.", "The gap in r²SCAN is usually too narrow, unless a real 4f level lies inside it.", "The ground state's values with spin–orbit coupling are our DFT code's without it, plus the changes that VASP finds in r²SCAN, since our DFT code can't add it with our PAW files that hold 4f electrons in the core."], "caution": "Some of these results are doubtful; see the notes after them.", "values": {"gap_slope_with_pressure_meV_per_GPa": null, "gap_slope_with_log_volume_eV": null, "least_direct_gap_slope_with_log_volume_eV": null, "hydrostatic_bulk_modulus_GPa": 143}, "structure": {"cell": {"a": 3.793, "c": 32.663}, "sites": [["Sm", "4e", 0, 0, 0.4343], ["Bi", "4e", 0, 0, 0.289], ["Ti", "2a", 0, 0, 0], ["Ti", "4e", 0, 0, 0.1271], ["O", "4c", 0, 0.5, 0], ["O", "4d", 0, 0.5, 0.25], ["O", "4e", 0, 0, 0.0587], ["O", "4e", 0, 0, 0.1815], ["O", "8g", 0, 0.5, 0.1136]], "relaxed_in": "r²SCAN", "starting_structure": "a calculated one from the Materials Project"}, "ground_state": {"method": "r²SCAN", "program": "our DFT code", "energy_above_hull_meV_per_atom": 35, "band_gap_eV": 2.53, "band_gap_with_spin_orbit_eV": 2.52, "magnetic_order_without_4f_moments": "none"}, "notes_on_the_results": {"notes": ["With 2% less and more volume (steps of 0.02 in ln V), and the shape and atoms relaxed, the pressure changes by +2.99 and −2.74 GPa, which is a bulk modulus of 143 GPa. Each 1% of volume changes a by 0.21% and c by 0.57%.", "The r²SCAN gap changes by +46 meV when squeezed and by −77 meV when stretched. Those make no single slope. The squeezed side alone gives a dE/d ln V of −2.30 eV and the stretched side −3.87, and neither counts as a result.", "The least direct gap changes by +4 meV when squeezed and by −20 meV when stretched. Those make no single slope. The squeezed side alone gives a dE/d ln V of −0.22 eV and the stretched side −1.02, and neither counts as a result.", "Its elastic constants didn't settle whether the structure is mechanically stable, and these results are for it with its symmetry kept."]}, "run_times": {"this_property": ["Our DFT code, r²SCAN relaxation in a fixed cell, 5 runs (19 atoms, 200 k-points): from 13 s (1 step) to 22 s (6 steps) on 16 vCPUs (AMD EPYC), summing to 89 s.", "Our DFT code, r²SCAN single point with band energies, 3 runs (19 atoms, 49 k-points, bands at 34 k-points): 17 s each on 4 vCPUs (AMD EPYC), summing to 51 s.", "Together these used 27 vCPU-minutes."]}}